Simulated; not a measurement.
{"formula": "SrWF5", "space_group": "C2/c", "property": "infrared spectrum", "method": {"name": "r²SCAN+U (U = 3 eV on W), from the harmonic vibrations at Γ and the Born charges, with those charges from Berry phases, and with the electronic permittivity in HSE06", "program": "dft", "known_error": "In our tests of r²SCAN on 200 measured infrared and Raman lines of 41 crystals, half of the frequencies were within 1.6% and nine in ten within 7%, soft ones worst, but no intensity was compared with a measurement; none of those tests was on a magnet."}, "notes": ["In our tests HSE06's electronic permittivity was 5% below the measured one in MnO, and 7 to 25% below PBEsol+U's in four oxides.", "By symmetry, the optical modes are 8Ag + 10Bg, seen in Raman spectra alone; and 10Au + 11Bu, seen in infrared spectra alone.", "Only a few kinds of bond are examined in naming a mode's motion, so it may also stretch others.", "The lines are at their harmonic, transverse frequencies. Stability away from Γ wasn't calculated. Intensities are areas, averaged over directions and for a mole of the formula as it's written. A relative one has the largest as 100, and is null where symmetry forbids the line. Brackets give the direction of the field that is absorbed. Only the main shares of the kinetic energy are given.", "The values leave out spin–orbit coupling.", "The remaining notes are on the crystal's structure and ground state.", "The gap in r²SCAN+U may be too narrow, but a U on Mo or W can also open a gap in a crystal that is really a metal.", "The magnetic orders were compared without spin–orbit coupling, which is strong on W, and can change which is lowest.", "r²SCAN+U can choose the wrong magnetic order, or give one to a crystal that really has none."], "caution": "The crystal's structure or ground state is in some doubt; see the notes after the results.", "structure": {"cell": {"a": 9.651, "b": 7.013, "c": 8.029, "beta": 114.4}, "sites": [["Sr", "4e", 0, 0.4621, 0.25], ["W", "4a", 0, 0, 0], ["F", "4e", 0, 0.0935, 0.25], ["F", "8f", 0.0074, 0.295, 0.9741], ["F", "8f", 0.2318, 0.0222, 0.6186]], "relaxed_in": "r²SCAN+U (U = 3 eV on W)", "starting_structure": "a calculated one from the Alexandria database"}, "values": {"infrared_active_lines": 21, "strongest_line_cm-1": 476, "its_intensity_km_per_mol": 608, "total_intensity_km_per_mol": 1769, "highest_polar_longitudinal_frequency_cm-1": 590, "lines": [{"frequency_cm-1": 40, "symmetry": "Bg", "relative_intensity": null, "raman_active": true, "kinetic_energy": "F 100%"}, {"frequency_cm-1": 46, "symmetry": "Bg", "relative_intensity": null, "raman_active": true, "kinetic_energy": "F 99%"}, {"frequency_cm-1": 52, "symmetry": "Ag", "relative_intensity": null, "raman_active": true, "kinetic_energy": "F 100%"}, {"frequency_cm-1": 73, "symmetry": "Ag", "relative_intensity": null, "raman_active": true, "kinetic_energy": "F 99%"}, {"frequency_cm-1": 83, "symmetry": "Bu (⊥ b)", "relative_intensity": 0, "raman_active": false, "kinetic_energy": "W 51%, F 32%, Sr 17%"}, {"frequency_cm-1": 103, "symmetry": "Bu (⊥ b)", "relative_intensity": 4, "raman_active": false, "kinetic_energy": "Sr 44%, F 30%, W 26%"}, {"frequency_cm-1": 107, "symmetry": "Au (∥ b)", "relative_intensity": 0, "raman_active": false, "kinetic_energy": "W 49%, F 49%"}, {"frequency_cm-1": 114, "symmetry": "Ag", "relative_intensity": null, "raman_active": true, "kinetic_energy": "Sr 79%, F 21%"}, {"frequency_cm-1": 119, "symmetry": "Bg", "relative_intensity": null, "raman_active": true, "kinetic_energy": "F 92%"}, {"frequency_cm-1": 126, "symmetry": "Au (∥ b)", "relative_intensity": 0, "raman_active": false, "kinetic_energy": "W 56%, F 43%"}, {"frequency_cm-1": 137, "symmetry": "Ag", "relative_intensity": null, "raman_active": true, "kinetic_energy": "F 89%"}, {"frequency_cm-1": 143, "symmetry": "Au (∥ b)", "relative_intensity": 13, "raman_active": false, "kinetic_energy": "F 69%, Sr 29%"}, {"frequency_cm-1": 150, "symmetry": "Bu (⊥ b)", "relative_intensity": 3, "raman_active": false, "kinetic_energy": "F 78%, W 20%"}, {"frequency_cm-1": 151, "symmetry": "Bg", "relative_intensity": null, "raman_active": true, "kinetic_energy": "Sr 79%, F 21%"}, {"frequency_cm-1": 165, "symmetry": "Bg", "relative_intensity": null, "raman_active": true, "kinetic_energy": "F 82%, Sr 18%"}, {"frequency_cm-1": 165, "symmetry": "Bu (⊥ b)", "relative_intensity": 0, "raman_active": false, "kinetic_energy": "F 78%, W 19%"}, {"frequency_cm-1": 172, "symmetry": "Au (∥ b)", "relative_intensity": 1, "raman_active": false, "kinetic_energy": "F 44%, W 37%, Sr 18%"}, {"frequency_cm-1": 177, "symmetry": "Bu (⊥ b)", "relative_intensity": 10, "raman_active": false, "kinetic_energy": "Sr 58%, F 35%"}, {"frequency_cm-1": 185, "symmetry": "Bg", "relative_intensity": null, "raman_active": true, "kinetic_energy": "Sr 91%"}, {"frequency_cm-1": 190, "symmetry": "Au (∥ b)", "relative_intensity": 2, "raman_active": false, "kinetic_energy": "F 41%, W 34%, Sr 25%"}, {"frequency_cm-1": 193, "symmetry": "Bu (⊥ b)", "relative_intensity": 3, "raman_active": false, "kinetic_energy": "F 92%"}, {"frequency_cm-1": 206, "symmetry": "Ag", "relative_intensity": null, "raman_active": true, "kinetic_energy": "F 97%"}, {"frequency_cm-1": 209, "symmetry": "Au (∥ b)", "relative_intensity": 0, "raman_active": false, "kinetic_energy": "F 81%, W 19%"}, {"frequency_cm-1": 220, "symmetry": "Bu (⊥ b)", "relative_intensity": 0, "raman_active": false, "kinetic_energy": "F 60%, W 27%"}, {"frequency_cm-1": 224, "symmetry": "Bg", "relative_intensity": null, "raman_active": true, "kinetic_energy": "F 100%"}, {"frequency_cm-1": 238, "symmetry": "Au (∥ b)", "relative_intensity": 0, "raman_active": false, "kinetic_energy": "F 95%"}, {"frequency_cm-1": 260, "symmetry": "Bu (⊥ b)", "relative_intensity": 25, "raman_active": false, "kinetic_energy": "F 80%"}, {"frequency_cm-1": 270, "symmetry": "Ag", "relative_intensity": null, "raman_active": true, "kinetic_energy": "F 95%"}, {"frequency_cm-1": 339, "symmetry": "Au (∥ b)", "relative_intensity": 9, "raman_active": false, "kinetic_energy": "F 78%, W 22%"}, {"frequency_cm-1": 411, "symmetry": "Bu (⊥ b)", "relative_intensity": 13, "raman_active": false, "kinetic_energy": "F 85%", "motion": "stretches W–F"}, {"frequency_cm-1": 414, "symmetry": "Au (∥ b)", "relative_intensity": 63, "raman_active": false, "kinetic_energy": "F 86%", "motion": "stretches W–F"}, {"frequency_cm-1": 461, "symmetry": "Bu (⊥ b)", "relative_intensity": 41, "raman_active": false, "kinetic_energy": "F 92%", "motion": "stretches W–F"}, {"frequency_cm-1": 463, "symmetry": "Bg", "relative_intensity": null, "raman_active": true, "kinetic_energy": "F 100%", "motion": "stretches W–F"}, {"frequency_cm-1": 474, "symmetry": "Ag", "relative_intensity": null, "raman_active": true, "kinetic_energy": "F 100%", "motion": "stretches W–F"}, {"frequency_cm-1": 476, "symmetry": "Bu (⊥ b)", "relative_intensity": 100, "raman_active": false, "kinetic_energy": "F 86%", "motion": "stretches W–F"}, {"frequency_cm-1": 509, "symmetry": "Au (∥ b)", "relative_intensity": 2, "raman_active": false, "kinetic_energy": "F 88%", "motion": "stretches W–F"}, {"frequency_cm-1": 510, "symmetry": "Bg", "relative_intensity": null, "raman_active": true, "kinetic_energy": "F 99%", "motion": "stretches W–F"}, {"frequency_cm-1": 565, "symmetry": "Ag", "relative_intensity": null, "raman_active": true, "kinetic_energy": "F 100%", "motion": "stretches W–F"}, {"frequency_cm-1": 583, "symmetry": "Bg", "relative_intensity": null, "raman_active": true, "kinetic_energy": "F 99%", "motion": "stretches W–F"}]}, "ground_state": {"method": "r²SCAN+U", "program": "dft", "energy_above_hull_meV_per_atom": 48, "magnetic_order": "antiferromagnetic"}, "notes_on_the_results": {"notes": ["The Born charges, as means over directions and each element's atoms, are 2.54 for Sr, 3.12 for W and −1.13 for F. A line's dipole needn't follow from the mean Born charges, since their principal values run from −2.31 to −0.35 for F.", "The remaining notes are on the crystal's structure and ground state.", "The lowest calculated mixture of competing phases rests on the fitted energy of W, with which that metal's compounds are usually off by 0.1 eV for each of its atoms, and seldom by over 0.3. Alloys and other metal-rich compounds of W are left out in r²SCAN+U, and one of them might lower the mixture."]}, "run_times": {"this_property": ["r²SCAN+U finite-difference Γ-point phonons with their ground state (14 atoms, 45 k-points, spin-polarised): 6.7 min on 16 vCPUs (Intel Xeon).", "r²SCAN+U single point with Berry-phase polarisation, 22 runs (14 atoms, 48 k-points, spin-polarised): 9 to 22 s each on 16 vCPUs (Intel Xeon), summing to 4.9 min.", "HSE06 single point (14 atoms, 12 k-points, spin-polarised): 23 s on 16 vCPUs (Intel Xeon).", "HSE06 DFPT permittivity and Born charges with their ground state (14 atoms, 12 k-points, further k-points of its own for the field's response, spin-polarised): 6.5 min on 16 vCPUs (Intel Xeon).", "Together these used 4.9 vCPU-hours."]}}